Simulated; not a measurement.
{"formula": "SrAg2FeF8", "space_group": "P2/m", "property": "magnetic ordering temperature, exchange couplings and magnons", "method": {"name": "r²SCAN+U (U = 2.5 eV on Fe) fit to collinear orders' energies, with a classical Monte Carlo", "program": "The DFT code and UppASD 6.0.2", "known_error": "On oxides and fluorides with a U it was mostly too low, and came within a quarter of the measured ordering temperature for 7 of 9 in our first test but only 1 of 11 in a second, where it gave 0.1 to 2 times the measured one, and it was far too high for a ferromagnetic iodide."}, "notes": ["The Curie–Weiss temperature is much rougher than an ordering temperature, and can have the wrong sign where couplings compete.", "A coupling's neighbours are the number of such pairs that an atom of its first site has, on average.", "With a U the couplings and magnons may still be too strong. Classical spins order too low, which can hide that in the temperature.", "The remaining notes are on the crystal's structure and ground state.", "r²SCAN+U can choose the wrong magnetic order, or give one to a crystal that really has none."], "caution": "Some of these results are doubtful; see the notes after them.", "values": {"neel_temperature_K": 15, "mean_field_temperature_K": 263, "curie_weiss_temperature_K": -1.9, "model_keeps_the_order": true, "magnon_bandwidth_meV": 557, "mean_spins_with_what_they_induce_μB": {"Ag": 0.5, "Fe": 5.0}, "chief_couplings": [{"pair": "Ag–Ag", "distance_Å": 3.69, "neighbours": 1, "spins": "parallel", "J_meV": 67.4}, {"pair": "Ag–Fe", "distance_Å": 3.74, "neighbours": 2, "spins": "opposed", "J_meV": -2.3}]}, "structure": {"cell": {"a": 4.524, "b": 7.098, "c": 5.365, "beta": 95.77}, "sites": [["Ag", "2i", 0, 0.2602, 0], ["Sr", "1g", 0.5, 0, 0.5], ["Fe", "1h", 0.5, 0.5, 0.5], ["F", "2m", 0.0268, 0, 0.2402], ["F", "2n", 0.1283, 0.5, 0.2758], ["F", "4o", 0.3924, 0.2948, 0.7139]], "relaxed_in": "r²SCAN+U (U = 2.5 eV on Fe)", "starting_structure": "a calculated one from the Alexandria database"}, "ground_state": {"method": "r²SCAN+U", "program": "dft", "energy_above_hull_meV_per_atom": 59, "magnetic_order": "antiferromagnetic"}, "notes_on_the_results": {"notes": ["The couplings are from the energies of collinear orders, with the relaxed crystal held. 29 runs were made, in cells of up to 24 atoms, of which 6 are left out, for moments that changed their sizes or directions. The k-meshes have 60 to 120 points.", "They are fitted to E = −Σ J e·e over pairs of unit vectors, so a positive J favours parallel spins. There are 7 couplings, out to 5.4 Å, which take in those of longer bonds. Of the couplings, 5 are too small to tell from none, and taken as none. The fit has no separate term for one bond within that reach, at 5.37 Å, so its coupling is either missing or taken in by others. The fit misses the energies by 2.9 meV per spin, where those energies span 54 meV per spin. So large a misfit could hide weak couplings that matter, so the results are rough. Divalent silver is like divalent copper, for which KCuF₃ came out over four times too warm, and it has hardly been tested here.", "All of one atom's couplings add up to: Ag +72.0, Fe +9.30 meV. In such a sum each counts as positive where it favours this order. In the model, parallel spins lie 6.2 meV per spin above this order, with the structure held.", "In the model this order is stable against every small turn, so no spiral, canting or other order lies lower.", "In one direction its order has next to no stiffness, since its layers or chains are hardly coupled or since couplings cancel, and a lone layer or chain of such spins never quite orders. So the Monte Carlo's figure is only an estimate: the temperature at which the order spreads across the finite sample that was simulated, or across one of its layers. Whether and where the real crystal orders would depend on its anisotropy and on quantum fluctuations, which are left out.", "The magnons are from linear spin-wave theory without anisotropy, and a softer mode lies below the long waves, so no speed is given for them. The highest magnons lie above this calculation's gap of about 0.51 eV, though the theory assumes that they lie far below the electrons' own excitations. So their bandwidth may be far too high.", "With the same couplings, quantum spins that all had one S would have mean-field and Curie–Weiss temperatures (S + 1)/S times as large as these classical ones. But the model's moments differ in size, and if the real spins do too, no such factor holds.", "The remaining notes are on the crystal's structure and ground state.", "The crystal has moments on Ag, which has no U, and in our tests on such compounds the gap in r²SCAN+U was typically a third of HSE06's."]}, "run_times": {"this_property": ["r²SCAN+U single point, 26 runs (24 atoms, spin-polarised): from 12 s to 27 s (both of those: 60 k-points) on 16 vCPUs (AMD EPYC), summing to 7.6 min.", "r²SCAN+U single point, 3 runs (12 atoms, 120 k-points, spin-polarised): 22 to 32 s each on 4 vCPUs (AMD EPYC), summing to 77 s.", "UppASD, classical Heisenberg Monte Carlo temperature scan with the model's ground state and spin waves (6 spins and 10 couplings per cell, supercells of some thousands of spins): 43 s on 16 vCPUs (AMD EPYC).", "Together these used 2.3 vCPU-hours."]}}